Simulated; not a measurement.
{"formula": "CdF2", "space_group": "Fm-3m", "property": "the electronic and static permittivities, Born charges and optical vibrations at Γ", "method": {"name": "the dielectric response, starting from the crystal as relaxed in r²SCAN+D3", "program": "our DFT code", "run_in": "r²SCAN+D3", "as_run": ["Our DFT code calculated the response to a field and the vibrations at Γ by perturbation theory in r²SCAN+D3, for the relaxed crystal."], "by_quantity": ["birefringence: r²SCAN+D3, of the electrons alone, at long wavelengths; in size", "refractive index: r²SCAN+D3, of the electrons alone, at long wavelengths"], "in_general": "Perturbation theory gives the electronic permittivity and, except in most magnets, the Born charges. Where it can't take the ground state's functional, another stands in. Harmonic vibrations give the ions' part. Against measurements, r²SCAN's electronic permittivity was typically 5% off (HSE06's 2%), at worst 31% high or 66% low, and the top frequency 3%. Across 120 crystals, r²SCAN's static permittivity was typically 4% off below 20, and 21% above. Our DFT code gives the electrons' response and force constants. A repeat uses VASP. Our own scripts take slopes where runs give only forces or Berry phases, impose symmetry and sum rules, find the modes, and apply Gonze and Lee's formulas."}, "notes": ["Our DFT code calculated the response to a field and the vibrations at Γ by perturbation theory in r²SCAN+D3, for the relaxed crystal."], "structure": {"cell": {"a": 5.373}, "sites": [["Cd", "4a", 0, 0, 0], ["F", "8c", 0.25, 0.25, 0.25]], "relaxed_in": "r²SCAN+D3", "starting_structure": "a measured one from the Crystallography Open Database"}, "values": {"electronic_permittivity": 2.65, "static_permittivity": 7.7, "refractive_index": 1.627, "birefringence": 0, "lowest_optical_vibration_at_Γ_in_cm⁻¹": 230, "highest_vibration_at_Γ_without_the_longitudinal_shift_in_cm⁻¹": 318, "highest_vibration_at_Γ_with_the_longitudinal_shift_in_cm⁻¹": 392}, "notes_on_the_results": {"notes": ["Electronic permittivity ε∞, with the ions held: 2.65. Well below the gap and above the vibrations, the mean gives a refractive index of 1.627.", "Born charges in e, as means over directions: Cd +2.44, F −1.22.", "Static permittivity, with the ions free and the cell held: 7.67. The ions' part comes from the vibration at 230 cm⁻¹, whose kinetic energy is 75% F and 25% Cd.", "Optical vibrations at Γ, without the longitudinal shift, in cm⁻¹: 230* (×3), 318 (×3). Those marked * are infrared-active. The lowest one's kinetic energy is 75% F and 25% Cd, and the highest one's 100% F. With the field that a long polar wave brings, the highest frequency in any direction is 392 cm⁻¹, and that vibration's kinetic energy is 75% F and 25% Cd."]}, "run_times": {"this_calculation": ["Our DFT code, r²SCAN+D3 DFPT Γ-point phonons, permittivity and Born charges with their ground state (3 atoms, 6×6×6 k-mesh, 6×6×6 k-mesh for the field's response in a reduced basis): 57 s on 4 vCPUs (Intel Xeon)."]}}